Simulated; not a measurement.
{"formula": "HfPSe", "space_group": "Immm", "property": "Bader charges", "method": {"name": "r²SCAN, with Bader's analysis of the density", "program": "our DFT code", "known_error": "In our tests on over 100 crystals, our DFT code's and VASP's mean charges of an element differed by 0.01 e in the median, and by about 0.3 e at most, in perchlorates, where our DFT code's match a calculation with all the electrons."}, "notes": ["A Bader charge is not an oxidation state: in a salt it's usually smaller, and in an alloy it also counts how the atoms share the space.", "Our own script averages the atoms' charges, and gives any maximum of the density on a bond between two like atoms of a non-metal or metalloid to those atoms.", "Electrons between the atoms, as in an electride, count as an atom's unless the density has a maximum there.", "The values leave out spin–orbit coupling."], "values": {"mean_charges_e": {"Hf": 1.91, "P": -0.93, "Se": -0.98}, "mean_basin_volumes_Å3": {"Hf": 12.7, "P": 20.8, "Se": 23.1}}, "structure": {"cell": {"a": 3.575, "b": 5.009, "c": 12.656}, "sites": [["Hf", "4i", 0, 0, 0.3738], ["P", "4g", 0, 0.2292, 0], ["Se", "4j", 0.5, 0, 0.2118]], "relaxed_in": "r²SCAN", "starting_structure": "a calculated one from the Alexandria database"}, "ground_state": {"method": "r²SCAN", "program": "our DFT code", "energy_above_hull_meV_per_atom": 48, "magnetic_order": "none"}, "run_times": {"this_property": ["Our DFT code, r²SCAN single point with Bader charges (6 atoms, 800 k-points): 27 s on 4 vCPUs (AMD EPYC)."]}}